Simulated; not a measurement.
{"formula": "C3H4CuN3S", "space_group": "P2_1/c", "property": "orbital make-up of the electronic states", "method": {"name": "r²SCAN+rVV10, with Löwdin's projections of the states", "program": "our DFT code", "known_error": "In our tests on 61 crystals, our DFT code and VASP agreed within 0.05 eV on a centre and 1 point on a share nine times in ten, but another choice of orbitals often changes a share by 10 to 60% of itself, and typically moves a centre by 0.1 eV, or by 0.3 for an early metal's d and 0.7 for a metal's p."}, "notes": ["Our DFT code projects the states on free atoms' orbitals, made orthogonal by Löwdin's method, and our own script averages over energy, so counts and shares are approximate.", "A shell's centre is the mean energy of the middle 80% of its filled states, over all its element's atoms, and its marks are the means around their 10% and 90% points. Its count includes its share of the bonds, so a formally empty shell has one too.", "Energies are from the valence-band top, and states are counted down to −12 eV. A shell may have gaps between its marks, so its centre is a mean and needn't be a level. Weight in a distant band can pull a mark far out, and the centre too.", "The shares of the highest filled and the lowest empty state are means over any states that are degenerate with them. Those within 0.3 eV can differ, since a flatter band nearby can outweigh that state.", "The rest of the states lies in shells that aren't named, such as most elements' outer s, or in no orbital, as between the atoms. Most metals' empty p shells aren't projected on, so their neighbours' counts and shares take in part of that weight.", "The remaining notes are on the crystal's structure and ground state.", "r²SCAN+rVV10 puts Cu's and Ag's filled d levels too high, so such a compound's gap is typically 0.6 to 1.1 eV too narrow, and can close."], "caution": "Some of these results are doubtful; see the notes after them.", "values": {"filled_shells": {"Cu 3d": {"electrons_per_atom": 9.8, "centre_eV": -1.15, "lower_mark_eV": -3.4, "upper_mark_eV": -0.2}, "C 2p": {"electrons_per_atom": 2.4, "centre_eV": -7.15, "lower_mark_eV": -10.1, "upper_mark_eV": -3.4}, "N 2p": {"electrons_per_atom": 3.1, "centre_eV": -6.24, "lower_mark_eV": -10.6, "upper_mark_eV": -2.8}, "H 1s": {"electrons_per_atom": 0.6, "centre_eV": -7.68, "lower_mark_eV": -10.3, "upper_mark_eV": -5.1}, "S 3p": {"electrons_per_atom": 4.5, "centre_eV": -3.92, "lower_mark_eV": -7.1, "upper_mark_eV": -0.7}}, "shares_within_0.3_eV_of_the_valence_band_top_percent": {"Cu 3d": 70, "S 3p": 13, "N 2p": 9, "C 2p": 2, "the rest": 6}, "shares_within_0.3_eV_of_the_conduction_band_bottom_percent": {"C 2p": 41, "N 2p": 34, "H 1s": 5, "S 3p": 3, "Cu 3d": 2, "the rest": 15}, "shares_of_the_highest_filled_state_percent": {"Cu 3d": 66, "S 3p": 14, "N 2p": 10, "C 2p": 4, "the rest": 6}, "shares_of_the_lowest_empty_state_percent": {"C 2p": 39, "N 2p": 30, "S 3p": 4, "H 1s": 4, "Cu 3d": 3, "the rest": 20}}, "structure": {"cell": {"a": 8.563, "b": 5.004, "c": 12.03, "beta": 114.37}, "sites": [["Cu", "4e", 0.0071, -0.0006, 0.342], ["C", "4e", 0.1982, 0.0067, 0.1518], ["C", "4e", 0.2586, 0.1059, 0.9976], ["C", "4e", 0.4225, 0.7205, 0.1227], ["N", "4e", 0.1089, 0.2234, 0.0971], ["N", "4e", 0.1465, 0.218, 0.4983], ["N", "4e", 0.2966, 0.5678, 0.5912], ["H", "4e", 0.311, 0.0941, 0.9302], ["H", "4e", 0.3858, 0.5639, 0.1697], ["H", "4e", 0.424, 0.6402, 0.039], ["H", "4e", 0.4506, 0.2037, 0.8182], ["S", "4e", 0.1903, 0.6735, 0.772]], "relaxed_in": "r²SCAN+rVV10", "starting_structure": "a measured one from the Crystallography Open Database"}, "ground_state": {"method": "r²SCAN+rVV10", "program": "our DFT code", "energy_above_hull_meV_per_atom": 212, "magnetic_order": "none"}, "notes_on_the_results": {"notes": ["What a shell has below the lowest energy that is counted, as in the 2s bands of N, O and F, is left out, so its count can be short. That limit may run through a band here, so the marks and centres of C 2p, N 2p and H 1s may depend on it.", "The remaining notes are on the crystal's structure and ground state.", "Its volume ends 6% smaller than in the measured structure from which it began. The calculation leaves out thermal and zero-point expansion."]}, "run_times": {"this_property": ["Our DFT code, r²SCAN+rVV10 single point with density of states (48 atoms, 45 k-points, 385-point k-mesh for the density of states): 72 s on 16 vCPUs (AMD EPYC)."]}}